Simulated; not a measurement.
{"film": "amorphous In–Ga oxide (In:Ga = 1:2)", "defect": "an oxygen vacancy", "method": "Plane-wave PAW DFT in VASP 6.6.1, with the potentials In_d, Ga_d_GW, Zn, O and H, at 450 eV, in a periodic amorphous cell of about 72 metal atoms, made self-consistent at the one k-point (¼, ¼, ¼). Each run begins with a rough one in PBEsol, which in a charged cell gives a BRMIX warning, as it starts from neutral atoms. Every run is a single point at a structure that r²SCAN relaxed in our DFT code, in a cell that a learned potential had quenched. A defect's structure is a minimum from a search about one site. It needn't be the lowest there, nor its charge the stable one. The cell has one defect for about 100 O, and a uniform background cancels any charge. Its O are matched to the perfect film's by the least movement, which also names any vacant site, and a distance from the defect is from the nearest of that site and its H. The O K edge is the absorption of X-rays by one O's 1s electron, in the dipole approximation, as the mean of three polarisations. The cell is made self-consistent, without spin, with a whole 1s electron or half of one taken from that O and from the cell, in the meta-GGA r²SCAN or LAK. With that density held, the empty levels are found at four special k-points. A line's energy is its level, plus the cost in total energy of the whole hole in the same functional, plus one constant for each method, which puts crystalline ZnO's highest peak at 537.6 eV, the median of seven published spectra, which span 1.1 eV. Lines are Gaussians, 1 eV wide at half height, and there are no vibrations or excitations of a second electron. Everything is for 528 to 548 eV. The edge is where the cross-section first reaches 0.25 Mb, the mean energy is weighted by it, and a peak is a maximum that stands out by 3% of the highest. An initial-state shift is the depth of r²SCAN's 1s level with no hole, less the mean in the perfect cell. For that, the levels of the half of the atoms that lie furthest from the defect are aligned with the perfect cell's. The O is the hydroxyl's, or at a vacancy the one within 4 Å whose level the vacancy changes most, up or down. It's compared with the O at the same site of the perfect film. A film's spectrum would be the mean over all its O. The initial-state shifts aren't corrected for the charged defect's periodic images or background. In, Ga and Zn count as bonded to O within 2.65, 2.35 and 2.5 Å, and to H within 2.45, 2.2 and 2.25, and H to O within 1.3.", "film's_making": "The film is modelled by 8 cubic, periodic and stoichiometric cells of 180 atoms, with no surface and no hydrogen of their own. A learned potential cooled each from a melt, at 10 K/ps from 1,900 to 700 K, at no pressure. r²SCAN relaxed the cells to zero pressure, though a cube keeps a shear stress of about 1 GPa, and aged them: it put a vacancy (neutral, and +2) or a proton at each O, or a hydride beside each metal atom, relaxed, undid that and relaxed again, and kept any form that was over 0.04 eV lower with no O–O or metal–metal bond. A wider search can still find lower ones. A sputtered or ALD film isn't made so, and its structure may differ.", "known_errors": "At three sites in r²SCAN with a whole hole, a 3×3×3 mesh in place of the four k-points changed the cross-section by 1% on average, and moved the edge and peaks by at most 0.1 eV, though a faint peak can come or go. No larger cell was tried, and no second code has repeated a spectrum.", "lab_check": "Six measured peaks of crystalline β-Ga₂O₃, In₂O₃ and Mg(OH)₂ were compared with our nearest ones. On the scale that we had fixed beforehand, from the highest peaks of ZnO and MgO, r²SCAN's with a whole hole were 1.0 eV off on average, or 30% of the peaks' spacing, which misses our bar of 15%. That matched different peaks of MgO, so after seeing the spectra we set the scale here on ZnO alone. On it the miss is 0.5 eV (15%) with a whole hole in either functional, which is no fresh test. Half a hole does as well on the oxides, but gives no separate first peak in the hydroxide. The heights weren't checked, and we found no measured spectrum of a film like these or of a defect.", "series": "O K edges: oxygen vacancies in amorphous In–Ga oxide (In:Ga = 1:2)", "cell": {"name": "cell 6, site 135", "atoms_with_no_defect": "In24 Ga48 O108", "side_Å": 13.07, "film's_density_g/cm³": 5.82}, "charge": "+2", "metals_about_the_vacant_site_in_the_perfect_film": "In2Ga2", "atoms_within_4_Å_of_the_defect_or_described_below,_by_their_numbers_in_this_cell,_xyz_in_Å": "the vacant site: 0.00 0.00 0.00; O 125: 1.56 -1.08 0.85; O 144: -0.78 1.07 1.80; Ga 41: 0.45 -2.28 0.10; In 17: 1.30 0.75 1.85; Ga 40: -1.86 1.47 0.37; In 16: 1.12 -0.15 -2.16; O 154: -0.03 -1.83 -1.62; O 178: -2.42 -0.05 -0.51; O 177: 1.86 1.91 0.07; O 126: -0.98 2.65 -0.73; O 109: -0.83 0.41 -2.94; O 166: -1.07 -2.75 1.08; Ga 65: -2.22 -0.59 -2.30; O 142: 3.05 -1.02 -1.57; In 6: -3.09 -1.88 0.24; O 81: 1.74 1.67 -2.80; In 7: 0.84 3.70 -0.13; O 146: 0.72 -0.04 3.77; In 12: 3.69 -1.23 0.36; O 171: -2.61 -2.35 -1.80; O 176: 3.56 0.55 1.62", "O": "atom 154", "is": "the most changed O within 4 Å", "neighbours_(and_how_many_O_each_metal_has)": "Ga at 1.84 Å (4 O), Ga at 1.90 Å (4 O), In at 2.11 Å (5 O)", "from_the_defect_Å": 2.45, "in_the_perfect_film": "Ga at 1.84 Å (5 O), Ga at 1.85 Å (5 O), In at 2.17 Å (6 O)", "moved_from_there_Å": 0.19, "initial-state_shift_in_r²SCAN_eV": 0.39, "of_which_the_change_from_the_perfect_film_eV": 0.85, "absorption_in_the_perfect_film": {"cross-section_in_Mb_at_every_0.5_eV_from_528_eV": {"r²SCAN, whole hole": "0.00 0.00 0.00 0.00 0.00 0.01 0.02 0.07 0.16 0.29 0.47 0.66 0.82 0.97 0.88 0.71 0.78 0.88 0.82 0.79 0.80 0.73 0.65 0.61 0.67 0.81 0.81 0.67 0.52 0.39 0.33 0.34 0.37 0.38 0.37 0.36 0.34 0.34 0.34 0.33 0.33", "r²SCAN, half a hole": "0.00 0.00 0.00 0.00 0.01 0.02 0.06 0.11 0.18 0.27 0.40 0.54 0.69 0.84 0.81 0.75 0.86 0.89 0.87 0.94 0.99 0.95 0.83 0.73 0.75 0.92 1.03 0.94 0.72 0.54 0.46 0.46 0.47 0.47 0.44 0.40 0.41 0.42 0.40 0.40 0.39", "LAK, whole hole": "0.00 0.00 0.00 0.00 0.00 0.01 0.02 0.07 0.17 0.29 0.46 0.63 0.80 0.94 0.86 0.70 0.77 0.85 0.78 0.77 0.78 0.70 0.62 0.59 0.65 0.77 0.79 0.65 0.51 0.40 0.35 0.35 0.36 0.37 0.36 0.34 0.32 0.33 0.34 0.32 0.32"}, "peaks_in_eV_(and_Mb)": {"r²SCAN, whole hole": "534.6 (0.97), 536.5 (0.88), 540.7 (0.84), 544.6 (0.38)", "r²SCAN, half a hole": "534.7 (0.86), 538.0 (0.99), 541.0 (1.03)", "LAK, whole hole": "534.6 (0.95), 536.4 (0.85), 540.8 (0.81)"}, "edge_eV": {"r²SCAN, whole hole": 532.37, "r²SCAN, half a hole": 532.41, "LAK, whole hole": 532.37}, "mean_energy_eV": {"r²SCAN, whole hole": 538.93, "r²SCAN, half a hole": 539.34, "LAK, whole hole": 538.93}}, "absorption_with_the_defect": {"cross-section_in_Mb_at_every_0.5_eV_from_528_eV": {"r²SCAN, whole hole": "0.00 0.00 0.00 0.00 0.00 0.00 0.02 0.07 0.16 0.35 0.62 0.80 0.84 0.79 0.81 0.81 0.77 0.82 0.90 0.84 0.79 0.81 0.81 0.80 0.77 0.74 0.70 0.63 0.52 0.40 0.29 0.24 0.24 0.26 0.26 0.26 0.27 0.25 0.23 0.24 0.26", "r²SCAN, half a hole": "0.00 0.00 0.00 0.00 0.00 0.01 0.04 0.10 0.20 0.36 0.57 0.69 0.69 0.67 0.74 0.81 0.82 0.91 0.96 0.93 1.00 1.00 0.99 1.03 1.03 0.98 0.95 0.88 0.73 0.54 0.40 0.35 0.33 0.32 0.33 0.33 0.30 0.26 0.27 0.29 0.30", "LAK, whole hole": "0.00 0.00 0.00 0.00 0.00 0.00 0.03 0.09 0.18 0.40 0.63 0.75 0.77 0.75 0.79 0.79 0.76 0.79 0.85 0.80 0.76 0.78 0.78 0.78 0.75 0.72 0.68 0.61 0.51 0.39 0.29 0.24 0.25 0.25 0.25 0.25 0.26 0.24 0.22 0.24 0.26"}, "peaks_in_eV_(and_Mb)": {"r²SCAN, whole hole": "533.8 (0.84), 535.2 (0.82), 537.0 (0.91), 545.9 (0.27)", "r²SCAN, half a hole": "533.7 (0.70), 536.9 (0.96), 539.7 (1.04)", "LAK, whole hole": "533.8 (0.78), 535.2 (0.80), 537.0 (0.85), 538.7 (0.79)"}, "edge_eV": {"r²SCAN, whole hole": 532.28, "r²SCAN, half a hole": 532.16, "LAK, whole hole": 532.19}, "mean_energy_eV": {"r²SCAN, whole hole": 538.48, "r²SCAN, half a hole": 538.91, "LAK, whole hole": 538.47}}, "change_from_the_perfect_film_eV": {"edge": {"r²SCAN, whole hole": -0.09, "r²SCAN, half a hole": -0.25, "LAK, whole hole": -0.18}, "mean energy": {"r²SCAN, whole hole": -0.44, "r²SCAN, half a hole": -0.43, "LAK, whole hole": -0.46}}, "run_times": ["r²SCAN ground state, with core levels and field gradients, in VASP, 2 runs (179 to 180 atoms): 623 to 742 s each on 16 vCPUs (AMD EPYC, Intel Xeon).", "r²SCAN single point with a core hole, and its absorption at that density, in VASP, 2 runs (179 to 180 atoms): 2,576 to 3,220 s each on 16 vCPUs (AMD EPYC).", "r²SCAN single point with half a core hole, and its absorption at that density, in VASP, 2 runs (179 to 180 atoms): 2,160 to 3,641 s each on 16 vCPUs (AMD EPYC).", "LAK single point with a core hole, and its absorption at that density, in VASP, 2 runs (179 to 180 atoms): 2,017 to 2,580 s each on 16 vCPUs (AMD EPYC, Intel Xeon).", "LAK ground state, with core levels and field gradients, in VASP, 2 runs (179 to 180 atoms): 716 to 842 s each on 16 vCPUs (AMD EPYC, Intel Xeon)."]}